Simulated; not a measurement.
{"material": "amorphous Al₅₄Hf₃₇Y₉ oxide", "family": "amorphous high-κ oxides", "design": {"base": "Al", "second": "Y", "second_percent": 9, "third": "Hf", "third_percent": 37, "fourth": null, "fourth_percent": 0, "nitrogen": 0}, "nominal_atomic_percent": {"Al": 20.11, "Hf": 13.78, "O": 62.76, "Y": 3.35}, "method": "One cell of this glass, which learned potentials quenched from the melt and DFT then relaxed. One cell's values scatter about the glass's. Springs kept the hot anions from pairing. So fast a quench leaves more disorder than a real glass has, and the composition may really crystallise or unmix. VASP then calculated the cells in r²SCAN+rVV10 at one k-point, without spin. A cell counts as relaxed if no force is over 0.15 eV/Å. A learned potential proposes how the ions follow a strain or a field, and directions in which it slides are pinned. That can leave one cell's modulus a fifth too high. The moduli are Voigt's averages, an upper bound. Neighbours are counted within 1.32 times the cation's usual distance to its three nearest anions, and their means are over the cations. The mean bond length averages each kind of bond's median. The formation energy is from the elements' crystals and molecules, whose runs had their own cutoff and k-meshes, with no correction. The electrons' responses are plain r²SCAN's. The spectrum is of independent electrons on a finer mesh, with the empty bands raised by HSE06's shift. Tauc's line is fitted where α is 30,000 to 200,000 per cm, and no gap is given where it ends well below the cells' lowest transitions. The index is at 633 nm, from ε∞ in a finite field, with that spectrum's dispersion.", "check_against_measurements": {"summary": "Against measurements on dense films and bulk glasses of oxides and oxynitrides, this method's mean error, and its root-mean-square error in a change, were: density 1% low and 5% (45 cases); Young's modulus 18% low and 21% (29 cases); index 1% high and 3% (34 cases); dielectric constant κ 3% low and 37% (76 cases); Tauc gap 13% low and 23% (31 cases, and 1 with no value). Over amorphous materials of all sorts, they were 1% high and 2% for 50 bond lengths, and 1% high and 13% for 53 coordination numbers. No formation energy or thermal conductivity was compared.", "properties": {"density": {"bar": "met", "least_change_taken_as_resolved": "12%"}, "Young's modulus": {"bar": "missed, with an error in a change of 21% (23% among films), against a bar of 11% and 64% for predicting no change", "least_change_taken_as_resolved": "26%"}, "refractive index": {"bar": "missed, with an error in a change of 4.1% among films, against a bar of 3.5% and 19% for predicting no change", "least_change_taken_as_resolved": "7%"}, "dielectric constant κ": {"bar": "missed, with an error in a change of 37% (45% among films), against a bar of 15% and 90% for predicting no change", "least_change_taken_as_resolved": "57%"}, "Tauc gap": {"bar": "missed, with an error in a change of 23%, against a bar of 9% and 39% for predicting no change", "least_change_taken_as_resolved": "26%"}, "mean bond length": {"bar": "missed, with an error in a change of 2.7% among films, against a bar of 2% and 22% for predicting no change", "least_change_taken_as_resolved": "4%"}, "mean coordination number": {"bar": "missed, with an error in a change of 13% (15% among films), against a bar of 10% and 69% for predicting no change", "least_change_taken_as_resolved": "17%"}}}, "atoms_in_the_cell": {"Al": 20, "Hf": 14, "O": 64, "Y": 4}, "density_g_per_cm3": 5.914, "youngs_modulus_gpa": 132.91, "mean_coordination": 5.342, "mean_bond_length_angstrom": 1.999, "formation_energy_ev_per_atom": -3.478, "bulk_modulus_gpa": 96.562, "shear_modulus_gpa": 52.302, "failures": [], "structure_from_the_learned_potential": {"cubic_cell_side_angstrom": 10.75, "positions_angstrom": {"Al": [[4.529, 9.515, 9.79], [0.018, 8.588, 6.395], [2.397, 5.259, 10.31], [7.336, 2.152, 0.193], [5.869, 3.037, 3.711], [7.875, 7.926, 6.642], [8.696, 0.311, 6.089], [1.245, 6.959, 4.185], [9.388, 1.66, 8.797], [5.909, 1.486, 8.844], [5.605, 6.973, 8.888], [4.101, 7.614, 4.183], [10.532, 10.645, 4.17], [0.525, 1.917, 6.194], [4.693, 4.458, 8.468], [5.17, 0.306, 3.557], [8.306, 7.625, 0.923], [10.155, 8.325, 2.759], [2.11, 2.722, 8.639], [10.6, 3.858, 10.543]], "Hf": [[5.613, 4.766, 0.776], [4.477, 2.393, 6.257], [1.002, 10.679, 9.175], [3.684, 1.538, 0.645], [2.335, 1.763, 3.71], [7.412, 6.145, 3.591], [8.274, 5.128, 9.461], [10.421, 3.956, 3.599], [7.791, 10.557, 2.555], [3.091, 4.881, 2.578], [8.254, 3.65, 6.128], [5.487, 8.027, 1.669], [10.473, 1.343, 1.495], [2.245, 9.711, 1.997]], "O": [[1.848, 5.33, 1.208], [10.076, 5.523, 10.335], [7.681, 1.37, 9.395], [4.382, 6.189, 1.49], [5.812, 3.155, 8.019], [9.728, 10.583, 8.714], [3.297, 3.534, 7.605], [5.648, 7.104, 3.574], [10.73, 5.882, 3.672], [1.935, 6.611, 9.328], [10.032, 7.918, 1.005], [2.675, 1.332, 9.616], [4.468, 6.108, 7.848], [1.762, 1.233, 1.514], [6.951, 6.484, 1.34], [7.616, 9.801, 6.632], [3.706, 9.138, 8.344], [3.909, 10.198, 0.515], [4.044, 8.328, 5.724], [1.168, 7.335, 5.887], [4.069, 3.352, 1.579], [1.598, 10.537, 3.755], [10.236, 8.883, 4.653], [8.454, 4.363, 4.17], [4.841, 0.544, 5.216], [4.675, 1.008, 7.637], [8.546, 0.318, 4.34], [6.372, 3.091, 5.433], [2.233, 1.85, 5.703], [8.347, 7.313, 9.865], [2.912, 6.3, 4.066], [9.397, 3.37, 9.306], [7.381, 9.196, 0.86], [6.161, 4.489, 2.814], [8.609, 1.82, 7.022], [0.063, 1.727, 3.596], [8.452, 7.763, 2.859], [10.33, 3.342, 5.64], [3.747, 8.575, 2.694], [5.918, 10.376, 9.153], [0.706, 1.863, 7.94], [6.224, 5.482, 9.571], [1.443, 3.834, 9.8], [5.18, 7.955, 10.322], [8.363, 1.255, 1.283], [3.757, 0.669, 2.628], [6.369, 1.482, 2.978], [10.299, 3.378, 1.521], [10.624, 1.44, 10.293], [4.132, 2.949, 4.202], [7.608, 6.801, 5.39], [1.187, 8.13, 2.816], [3.994, 4.513, 10.086], [1.018, 9.094, 7.875], [7.457, 3.879, 0.291], [8.219, 5.014, 7.492], [6.574, 7.973, 7.858], [10.519, 0.295, 5.958], [9.442, 8.0, 7.41], [6.051, 9.656, 3.014], [9.968, 10.2, 2.405], [5.56, 1.919, 10.619], [1.706, 3.687, 3.454], [1.245, 9.579, 0.048]], "Y": [[0.026, 7.548, 9.78], [7.875, 9.47, 9.192], [5.223, 9.788, 6.82], [2.743, 7.464, 7.408]]}}, "structure_relaxed_by_dft": {"cubic_cell_side_angstrom": 10.745, "positions_angstrom": {"Al": [[4.524, 9.51, 9.79], [0.015, 8.561, 6.395], [2.396, 5.254, 10.313], [7.337, 2.142, 0.2], [5.875, 3.026, 3.706], [7.867, 7.923, 6.638], [8.693, 0.318, 6.084], [1.238, 6.945, 4.187], [9.387, 1.66, 8.793], [5.904, 1.487, 8.84], [5.605, 6.967, 8.879], [4.098, 7.613, 4.181], [10.527, 10.645, 4.167], [0.527, 1.923, 6.197], [4.697, 4.455, 8.465], [5.169, 0.295, 3.553], [8.298, 7.623, 0.921], [10.15, 8.315, 2.765], [2.114, 2.722, 8.643], [10.593, 3.855, 10.542]], "Hf": [[5.611, 4.748, 0.771], [4.479, 2.396, 6.25], [1.01, 10.681, 9.157], [3.682, 1.532, 0.657], [2.333, 1.768, 3.709], [7.405, 6.151, 3.579], [8.268, 5.127, 9.457], [10.409, 3.954, 3.59], [7.793, 10.525, 2.549], [3.103, 4.873, 2.589], [8.258, 3.657, 6.118], [5.474, 8.018, 1.657], [10.469, 1.341, 1.498], [2.238, 9.704, 1.998]], "O": [[1.857, 5.321, 1.218], [10.076, 5.522, 10.322], [7.68, 1.371, 9.392], [4.389, 6.184, 1.475], [5.815, 3.153, 8.015], [9.728, 10.58, 8.709], [3.298, 3.532, 7.607], [5.636, 7.089, 3.567], [10.704, 5.891, 3.655], [1.939, 6.612, 9.333], [10.024, 7.907, 1.011], [2.679, 1.332, 9.617], [4.467, 6.102, 7.841], [1.768, 1.242, 1.518], [6.959, 6.476, 1.346], [7.609, 9.799, 6.618], [3.692, 9.139, 8.347], [3.912, 10.183, 0.523], [4.033, 8.331, 5.721], [1.154, 7.298, 5.895], [4.073, 3.346, 1.583], [1.596, 10.54, 3.754], [10.244, 8.879, 4.655], [8.447, 4.364, 4.161], [4.845, 0.553, 5.212], [4.66, 1.011, 7.637], [8.558, 0.314, 4.331], [6.38, 3.078, 5.426], [2.23, 1.862, 5.703], [8.329, 7.305, 9.862], [2.909, 6.299, 4.066], [9.393, 3.371, 9.303], [7.379, 9.198, 0.848], [6.152, 4.488, 2.815], [8.608, 1.829, 7.019], [0.063, 1.731, 3.584], [8.426, 7.803, 2.859], [10.324, 3.336, 5.626], [3.749, 8.573, 2.694], [5.909, 10.376, 9.152], [0.707, 1.863, 7.943], [6.213, 5.474, 9.568], [1.439, 3.835, 9.794], [5.183, 7.95, 10.31], [8.368, 1.243, 1.286], [3.757, 0.67, 2.628], [6.367, 1.471, 2.967], [10.287, 3.378, 1.522], [10.623, 1.446, 10.29], [4.134, 2.953, 4.195], [7.598, 6.802, 5.382], [1.192, 8.125, 2.822], [3.988, 4.495, 10.081], [1.015, 9.094, 7.858], [7.458, 3.872, 0.295], [8.215, 5.017, 7.486], [6.564, 7.974, 7.851], [10.513, 0.315, 5.948], [9.43, 7.991, 7.412], [6.046, 9.64, 3.014], [9.98, 10.189, 2.403], [5.559, 1.916, 10.619], [1.701, 3.695, 3.457], [1.241, 9.589, 0.049]], "Y": [[0.026, 7.554, 9.777], [7.868, 9.467, 9.192], [5.214, 9.789, 6.818], [2.739, 7.458, 7.405]]}}, "run_times": ["melt and quench on the learned potential PET-MAD-S 1.6 (with VASP's single points, to correct its pressure), 6 runs (102 atoms): 5,725 to 5,938 s each on 4 vCPUs (AMD EPYC).", "r²SCAN+rVV10 relaxation in VASP, 6 runs (102 atoms): 375 to 535 s each on 16 vCPUs (AMD EPYC, Intel Xeon).", "r²SCAN response to a field in VASP, 4 runs (102 atoms): 867 to 1,927 s each on 16 vCPUs (AMD EPYC, Intel Xeon).", "r²SCAN+rVV10 force constants in VASP, 4 runs (102 atoms): 543 to 969 s each on 16 vCPUs (AMD EPYC).", "r²SCAN+rVV10 elastic constants in VASP, 6 runs (102 atoms): 667 to 1,782 s each on 16 vCPUs (AMD EPYC, Intel Xeon).", "HSE06 levels in VASP, 4 runs (102 atoms): 126 to 279 s each on 16 vCPUs (AMD EPYC, Intel Xeon).", "r²SCAN optical spectrum in VASP, 4 runs (102 atoms): 544 to 658 s each on 16 vCPUs (AMD EPYC, Intel Xeon)."]}